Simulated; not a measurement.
{"material": "amorphous Mg₀.₆Zr₀.₄O₁.₄ on GaN", "family": "amorphous insulators on GaN and silicon carbide", "design": {"channel": "GaN", "host": "Mg", "guest": "Zr", "share": 0.4, "nitrogen": 0}, "what": "one cell of amorphous Mg₀.₆Zr₀.₄O₁.₄", "formula": "Mg28Zr19O66", "method": "Quenched from the melt with the learned potential PET-MAD, which also gave the vibrations, and relaxed with its cell in r²SCAN (our DFT code). The gap with vibrations is from one snapshot, so its difference from the gap at rest is noisy. A gap is at Γ. It passes over one filled level for every 20 anions, and up to as many empty ones that are spread over fewer than ten atoms. The optical permittivity is from r²SCAN in VASP.", "check_against_measurements": {"summary": "Barriers for holes were compared with 18 photoemission values from three groups, mostly of simple oxides on GaN. A change of insulator within one group's values was 0.63 eV off, against 1.03 eV for predicting no change, but among the metal oxides alone it was hardly better than predicting no change. Barriers for electrons failed the same check (1.6 eV off, no better than no change), and oxynitrides, the interface's own dipole and the other properties are unchecked.", "properties": {"barrier for holes": {"bar": "missed, with an error in a change of 0.63 eV, where 0.5 was allowed and predicting no change gives 1.03", "least_change_taken_as_resolved": "0.65 eV"}}, "failed": {"barrier for electrons": "an error in a change of 1.63 eV, against a bar of 0.50 and 1.60 for predicting no change"}}, "known_limit": "Against 12 measured cases on GaN and SiC, ten of this method's conduction edges were within about 0.8 eV, as often high as low. MgO's was about 3 eV too low, and that of an oxide of Al and Ti 1.5 eV too high. So a change in the barrier for electrons between insulators was no better than predicting none.", "caveats": ["By our own rule, a cell is partly crystallised if its cations' strongest Bragg peak is over half a perfect crystal's. Glassy ones have 0.15 to 0.4 of it, and some lie between.", "The hybrid's gaps of these glasses can miss those of real films by about 2 eV either way. Silica's is 9.9 eV against a measured 8.9 (Afanas'ev and Stesmans, 2000), and MgO's barriers on GaN are 2.3 eV for holes and 0.1 for electrons, against a measured 1.2 and 2.8 (Supardan and colleagues, 2019)."], "quench_ps": 14.4, "partly_crystallised": true, "density_g_cm3": 4.141, "optical_permittivity_zz": 3.611, "gap_ev": {"r2scan": 4.54, "hse06": 5.538, "dielectric_dependent_pbe0": 6.533, "dielectric_dependent_pbe0_with_vibrations": 6.258}, "cations": {"Mg": {"anions_around": 4.679, "median_bond_angstrom": 2.033}, "Zr": {"anions_around": 6.053, "median_bond_angstrom": 2.103}}, "largest_force_left_ev_angstrom": 0.042, "structure_from_learned_potential": {"lattice_angstrom": [[11.151, 0.0, 0.0], [0.0, 11.151, 0.0], [0.0, 0.0, 11.151]], "sites_fractional": [["Zr", 0.8904, 0.919, 0.2465], ["Mg", 0.3578, 0.0825, 0.2763], ["Mg", 0.5511, 0.8934, 0.8001], ["O", 0.097, 0.2492, 0.6948], ["O", 0.6407, 0.466, 0.5604], ["O", 0.0096, 0.3227, 0.9464], ["Zr", 0.5949, 0.2323, 0.3136], ["Zr", 0.6052, 0.7895, 0.4992], ["O", 0.7829, 0.994, 0.1127], ["Mg", 0.9404, 0.2539, 0.6174], ["O", 0.5445, 0.6659, 0.3647], ["O", 0.5242, 0.0591, 0.3214], ["Zr", 0.3236, 0.269, 0.0552], ["Zr", 0.5901, 0.215, 0.9397], ["Mg", 0.4083, 0.4296, 0.8579], ["O", 0.4699, 0.3623, 0.0096], ["O", 0.9287, 0.3602, 0.4678], ["O", 0.4975, 0.7712, 0.6596], ["O", 0.4184, 0.5998, 0.8901], ["O", 0.4747, 0.3576, 0.4198], ["O", 0.0129, 0.6342, 0.4848], ["O", 0.1697, 0.1581, 0.0558], ["Zr", 0.2198, 0.5758, 0.19], ["O", 0.1106, 0.3037, 0.3144], ["O", 0.682, 0.5903, 0.7917], ["O", 0.5257, 0.3073, 0.7863], ["O", 0.646, 0.3936, 0.2524], ["O", 0.3052, 0.141, 0.4275], ["Zr", 0.984, 0.723, 0.0499], ["Mg", 0.9768, 0.9716, 0.5511], ["O", 0.9947, 0.073, 0.2323], ["O", 0.2695, 0.3051, 0.8672], ["O", 0.2024, 0.0534, 0.7725], ["Zr", 0.9494, 0.2107, 0.3486], ["Mg", 0.3903, 0.1417, 0.7762], ["O", 0.1604, 0.474, 0.5671], ["O", 0.9547, 0.8642, 0.4113], ["Mg", 0.4809, 0.0467, 0.4932], ["Mg", 0.5948, 0.4365, 0.0968], ["Zr", 0.0978, 0.6373, 0.6654], ["Mg", 0.3173, 0.5441, 0.509], ["Mg", 0.7947, 0.1762, 0.1257], ["Zr", 0.2097, 0.1184, 0.5767], ["O", 0.1887, 0.8886, 0.9721], ["O", 0.9923, 0.0542, 0.8926], ["O", 0.9951, 0.8452, 0.6764], ["O", 0.4041, 0.4926, 0.6585], ["Mg", 0.6196, 0.9939, 0.1873], ["O", 0.1548, 0.5284, 0.7947], ["O", 0.6147, 0.1747, 0.1282], ["Mg", 0.8263, 0.9848, 0.9297], ["Mg", 0.8422, 0.7788, 0.7378], ["O", 0.8346, 0.758, 0.1544], ["O", 0.8633, 0.0931, 0.6352], ["O", 0.2127, 0.7756, 0.7546], ["Mg", 0.0861, 0.4851, 0.9502], ["Mg", 0.6206, 0.4989, 0.3894], ["O", 0.7775, 0.5845, 0.3224], ["Mg", 0.8442, 0.3085, 0.8901], ["Mg", 0.4948, 0.7, 0.0174], ["O", 0.5942, 0.1854, 0.5509], ["Mg", 0.748, 0.5483, 0.9481], ["O", 0.2029, 0.4128, 0.0908], ["O", 0.925, 0.6153, 0.7236], ["O", 0.4114, 0.1257, 0.9683], ["O", 0.1754, 0.9341, 0.5362], ["O", 0.9035, 0.3085, 0.1852], ["Zr", 0.7813, 0.5176, 0.664], ["O", 0.3862, 0.2437, 0.2202], ["Zr", 0.3202, 0.8448, 0.6114], ["O", 0.334, 0.2548, 0.6342], ["Mg", 0.117, 0.7837, 0.4273], ["Mg", 0.069, 0.2963, 0.1307], ["O", 0.5623, 0.0767, 0.8038], ["Zr", 0.0884, 0.9128, 0.8231], ["Zr", 0.0661, 0.4679, 0.4109], ["O", 0.8369, 0.359, 0.7223], ["O", 0.2401, 0.6974, 0.5379], ["Mg", 0.8719, 0.485, 0.1952], ["O", 0.3812, 0.0158, 0.6373], ["Mg", 0.1323, 0.9912, 0.1222], ["Mg", 0.5089, 0.6158, 0.741], ["O", 0.6287, 0.9561, 0.5546], ["Mg", 0.3022, 0.312, 0.358], ["O", 0.3807, 0.655, 0.1486], ["Mg", 0.2797, 0.7162, 0.9092], ["O", 0.038, 0.5494, 0.2442], ["O", 0.4221, 0.8607, 0.442], ["O", 0.439, 0.8372, 0.9199], ["O", 0.037, 0.852, 0.167], ["Mg", 0.3517, 0.9606, 0.0017], ["O", 0.0398, 0.132, 0.4924], ["O", 0.2214, 0.7341, 0.2947], ["Zr", 0.6951, 0.0711, 0.6712], ["O", 0.7675, 0.163, 0.3259], ["O", 0.7223, 0.8414, 0.3465], ["O", 0.3105, 0.9494, 0.1809], ["O", 0.9087, 0.5549, 0.0223], ["Zr", 0.6763, 0.7063, 0.2244], ["O", 0.9338, 0.8181, 0.9086], ["O", 0.7304, 0.9119, 0.7859], ["Mg", 0.8624, 0.7084, 0.4323], ["O", 0.5453, 0.832, 0.1622], ["O", 0.6365, 0.6069, 0.0719], ["Mg", 0.2184, 0.3824, 0.7041], ["O", 0.1489, 0.6425, 0.0234], ["O", 0.764, 0.1551, 0.9232], ["O", 0.2582, 0.4871, 0.3506], ["Zr", 0.3858, 0.8006, 0.2668], ["O", 0.7499, 0.7053, 0.5715], ["Zr", 0.1107, 0.1926, 0.8697], ["Zr", 0.5036, 0.339, 0.603], ["O", 0.7078, 0.3772, 0.9751]]}, "structure_after_r2scan": {"lattice_angstrom": [[11.116, 0.104, -0.077], [0.104, 11.162, -0.134], [-0.077, -0.134, 11.217]], "sites_fractional": [["Zr", 0.8905, 0.9204, 0.2468], ["Mg", 0.3558, 0.0815, 0.2764], ["Mg", 0.5608, 0.8944, 0.8012], ["O", 0.0952, 0.2506, 0.6957], ["O", 0.6448, 0.4566, 0.554], ["O", 0.008, 0.3228, 0.9459], ["Zr", 0.5854, 0.2369, 0.3089], ["Zr", 0.6057, 0.7873, 0.5003], ["O", 0.778, 0.9922, 0.1152], ["Mg", 0.9383, 0.2517, 0.6165], ["O", 0.5502, 0.6655, 0.3637], ["O", 0.5241, 0.0608, 0.3213], ["Zr", 0.3227, 0.268, 0.0541], ["Zr", 0.5897, 0.2148, 0.9407], ["Mg", 0.4091, 0.4271, 0.8585], ["O", 0.4667, 0.3622, 0.0115], ["O", 0.9281, 0.3674, 0.4723], ["O", 0.4994, 0.7724, 0.6605], ["O", 0.4199, 0.5976, 0.8917], ["O", 0.4645, 0.3383, 0.4256], ["O", 0.0156, 0.6409, 0.4831], ["O", 0.1691, 0.1585, 0.0543], ["Zr", 0.2208, 0.5747, 0.1937], ["O", 0.1073, 0.3058, 0.3154], ["O", 0.6831, 0.5877, 0.7885], ["O", 0.5209, 0.3036, 0.7873], ["O", 0.6262, 0.3988, 0.2533], ["O", 0.2957, 0.1383, 0.425], ["Zr", 0.9833, 0.7253, 0.0481], ["Mg", 0.9817, 0.9713, 0.552], ["O", 0.9884, 0.0771, 0.2291], ["O", 0.265, 0.3087, 0.8686], ["O", 0.201, 0.0515, 0.7709], ["Zr", 0.9468, 0.2164, 0.3486], ["Mg", 0.3958, 0.145, 0.7728], ["O", 0.1593, 0.4781, 0.5703], ["O", 0.9575, 0.8675, 0.4095], ["Mg", 0.4859, 0.0455, 0.4935], ["Mg", 0.5894, 0.4444, 0.0961], ["Zr", 0.0975, 0.6452, 0.6613], ["Mg", 0.317, 0.5429, 0.5124], ["Mg", 0.7925, 0.1761, 0.1294], ["Zr", 0.2094, 0.1212, 0.5759], ["O", 0.1871, 0.8914, 0.9713], ["O", 0.9926, 0.0555, 0.8912], ["O", 0.0005, 0.8348, 0.673], ["O", 0.4095, 0.4953, 0.6578], ["Mg", 0.6117, 0.9957, 0.1793], ["O", 0.1619, 0.5411, 0.8013], ["O", 0.6096, 0.1751, 0.1264], ["Mg", 0.8291, 0.9845, 0.9312], ["Mg", 0.8462, 0.7748, 0.7353], ["O", 0.8363, 0.7583, 0.1551], ["O", 0.8693, 0.0891, 0.6407], ["O", 0.2188, 0.776, 0.7544], ["Mg", 0.0827, 0.4831, 0.95], ["Mg", 0.6389, 0.506, 0.389], ["O", 0.784, 0.5832, 0.3172], ["Mg", 0.8413, 0.3065, 0.8929], ["Mg", 0.4901, 0.7036, 0.0189], ["O", 0.5969, 0.1812, 0.5636], ["Mg", 0.7447, 0.5478, 0.9467], ["O", 0.2003, 0.4114, 0.0932], ["O", 0.9287, 0.6085, 0.7175], ["O", 0.4088, 0.1253, 0.9632], ["O", 0.1735, 0.9359, 0.5391], ["O", 0.9011, 0.3131, 0.1847], ["Zr", 0.7828, 0.5119, 0.6618], ["O", 0.3814, 0.2407, 0.2197], ["Zr", 0.3223, 0.8476, 0.6128], ["O", 0.3311, 0.2571, 0.635], ["Mg", 0.1195, 0.7858, 0.4271], ["Mg", 0.0671, 0.2951, 0.1304], ["O", 0.5681, 0.0767, 0.805], ["Zr", 0.0911, 0.9128, 0.8235], ["Zr", 0.0643, 0.472, 0.412], ["O", 0.8333, 0.3539, 0.7252], ["O", 0.243, 0.7001, 0.5372], ["Mg", 0.8792, 0.4907, 0.1879], ["O", 0.3819, 0.0193, 0.6341], ["Mg", 0.1318, 0.9925, 0.1194], ["Mg", 0.5082, 0.6195, 0.7447], ["O", 0.6322, 0.9529, 0.557], ["Mg", 0.2953, 0.309, 0.358], ["O", 0.3823, 0.6505, 0.1519], ["Mg", 0.2603, 0.6741, 0.8931], ["O", 0.0397, 0.5512, 0.2462], ["O", 0.423, 0.861, 0.443], ["O", 0.461, 0.845, 0.9248], ["O", 0.0366, 0.8561, 0.1638], ["Mg", 0.3519, 0.9574, 0.9965], ["O", 0.0351, 0.1349, 0.4908], ["O", 0.2216, 0.7361, 0.2943], ["Zr", 0.7003, 0.0686, 0.674], ["O", 0.7644, 0.1753, 0.3248], ["O", 0.7272, 0.8359, 0.3534], ["O", 0.3119, 0.9474, 0.1788], ["O", 0.9089, 0.5565, 0.0179], ["Zr", 0.6782, 0.7082, 0.2248], ["O", 0.9379, 0.8172, 0.9056], ["O", 0.7382, 0.9109, 0.7846], ["Mg", 0.8627, 0.714, 0.4309], ["O", 0.5447, 0.831, 0.1689], ["O", 0.6365, 0.6105, 0.0708], ["Mg", 0.2132, 0.3839, 0.7065], ["O", 0.1469, 0.6394, 0.0283], ["O", 0.7658, 0.1549, 0.9319], ["O", 0.2565, 0.4869, 0.3539], ["Zr", 0.3857, 0.7996, 0.2676], ["O", 0.7507, 0.6981, 0.5693], ["Zr", 0.1109, 0.1919, 0.8677], ["Zr", 0.5052, 0.3374, 0.6029], ["O", 0.7032, 0.3791, 0.9755]]}, "run_times": ["r²SCAN and HSE06 on the channel's crystal in our DFT code (4 atoms): 11 s on 16 vCPUs (Intel Xeon).", "melt, quench and vibrations of the glass with PET-MAD, 6 runs (113 atoms): 1,947 to 2,046 s each on 4 vCPUs (AMD EPYC).", "r²SCAN relaxation of the glass in our DFT code, 6 runs (113 atoms): 136 to 338 s each on 16 vCPUs (AMD EPYC, Intel Xeon).", "levels of the glass in our DFT code, once with HSE06 and twice with dielectric-dependent PBE0, 6 runs (113 atoms): 216 to 600 s each on 16 vCPUs (AMD EPYC, Intel Xeon).", "melt and quench of the insulator on the channel with PET-MAD, 10 runs (297 atoms): 811 to 1,640 s each on 16 vCPUs (AMD EPYC, Intel Xeon).", "r²SCAN relaxation of the stack in our DFT code, 10 runs (387 atoms): 334 to 731 s each on 16 vCPUs (AMD EPYC)."]}